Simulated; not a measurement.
{"formula": "SrAg2Te2", "space_group": "Pnma", "property": "effective masses", "method": {"name": "r²SCAN+rVV10 without spin–orbit coupling or phonons, as the bare bands' conductivity masses, averaged over each edge's carriers at 300 K", "program": "The DFT code and BoltzTraP2 26.3.1", "known_error": "In our tests against HSE06 with spin–orbit coupling, r²SCAN's mean masses were 8% off for the electrons of 12 semiconductors and 13% off for the holes of nine, which were mostly too light."}, "notes": ["A carrier's mass is the harmonic mean over directions.", "The distance to the next band is the least at one k-point, among the states within 0.1 eV of the edge.", "Spin–orbit coupling on its heavy atoms can change the masses markedly.", "The remaining notes are on the crystal's structure and ground state.", "r²SCAN+rVV10 puts Cu's and Ag's filled d levels too high, so such a compound's gap is typically 0.6 to 1.1 eV too narrow, and can close.", "With spin–orbit coupling a gap in r²SCAN+rVV10 is usually too narrow, so it needn't be nearer the real one than the gap without."], "caution": "The crystal's structure or ground state is in some doubt; see the notes after the results.", "structure": {"cell": {"a": 10.874, "b": 4.522, "c": 11.517}, "sites": [["Ag", "4c", 0.0461, 0.25, 0.056], ["Ag", "4c", 0.0584, 0.25, 0.5623], ["Sr", "4c", 0.2566, 0.25, 0.2963], ["Te", "4c", 0.302, 0.25, 0.0088], ["Te", "4c", 0.485, 0.25, 0.6987]], "relaxed_in": "r²SCAN+rVV10", "starting_structure": "a guess, made by putting other elements into another crystal's structure, and relaxing or resizing it with learned potentials"}, "values": {"electron_mass_mₑ": 0.34, "electron_masses_by_direction_mₑ": {"along b": 0.19, "along a": 0.48, "along c": 0.69}, "electron_density_of_states_mass_mₑ": 0.33, "effective_density_of_conduction_states_at_300_K_per_cm3": 4.7e+18, "conduction_bottom_at": "Γ", "distance_to_the_next_conduction_band_eV": 0.27, "hole_mass_mₑ": 0.55, "hole_masses_by_direction_mₑ": {"along b": 0.21, "along a": 2.3, "along c": 4.7}, "hole_density_of_states_mass_mₑ": 1.4, "effective_density_of_valence_states_at_300_K_per_cm3": 4.2e+19, "valence_top_at": "Γ", "distance_to_the_next_valence_band_eV": 0.0}, "ground_state": {"method": "r²SCAN+rVV10", "program": "dft", "energy_above_hull_meV_per_atom": 44, "magnetic_order": "none"}, "notes_on_the_results": {"notes": ["The remaining notes are on the crystal's structure and ground state.", "Another structure of this formula, one from OQMD in space group P-3m1, lies 23 meV per atom below the crystal.", "The ground state's band edges weren't searched for again with spin–orbit coupling, so its gap with that may be too wide."]}, "run_times": {"this_property": ["r²SCAN+rVV10 single point with band energies, 6 runs (20 atoms, 20 k-points): from 23 s (bands at 28 k-points) to 96 s (bands at 320 k-points) on 16 vCPUs (Intel Xeon), summing to 5.8 min.", "BoltzTraP2, band interpolation and Boltzmann transport (20 atoms, 8 bands, 520 irreducible k-points): 8 s on 4 vCPUs (Intel Xeon).", "Together these used 94 vCPU-minutes."]}}